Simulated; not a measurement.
{"formula": "Y2UPuO8", "space_group": "Pmmm", "property": "effective masses", "method": {"name": "r²SCAN without spin–orbit coupling or phonons, as the bare bands' conductivity masses, averaged over each edge's carriers at 300 K", "program": "The DFT code and BoltzTraP2 26.3.1"}, "notes": ["A carrier's mass is the harmonic mean over directions.", "The distance to the next band is the least at one k-point, among the states within 0.1 eV of the edge.", "A density-of-states mass is that of one band with both spins which would hold as many carriers.", "The moments are held in their order, which a real crystal may have lost at 300 K. Another order, even of nearly the same energy, can halve or double a heavy mass.", "Values are capped at 50 mₑ. A heavier mass is only rough, and the interpolation's noise can make it far too light.", "In reality an actinide's 5f bands are much changed by spin–orbit coupling and by correlation, which are left out, so the figures for any edge that is made of them are only a rough guide.", "Coordinates of k are in the reciprocal axes of the conventional cell.", "The remaining notes are on the crystal's structure and ground state.", "A partly filled 5f shell has several states in r²SCAN, and a calculation can end in one that is up to 0.1 eV per atom above the lowest, with another gap and another ranking of the magnetic orders.", "r²SCAN puts the filled 5f levels of plutonium too high and the empty ones too low, so the real gap may be much wider than r²SCAN's, as it was by 1.5 to 2 eV in our tests of three dioxides.", "With spin–orbit coupling a gap in r²SCAN is usually too narrow, so it needn't be nearer the real one than the gap without.", "r²SCAN can choose the wrong magnetic order, or give one to a crystal that really has none."], "caution": "Some of these results are doubtful; see the notes after them.", "values": {"electron_mass_mₑ": 3.5, "electron_masses_by_direction_mₑ": {"along a": 1.2, "along b": 24, "along c": "over 50"}, "electron_density_of_states_mass_mₑ": 5.5, "effective_density_of_conduction_states_at_300_K_per_cm3": 3.2e+20, "conduction_bottom_at": "zone-boundary point k = (0.5, 0, 0)", "distance_to_the_next_conduction_band_of_its_spin_eV": 0.0, "distance_to_the_conduction_bottom_of_the_other_spin_eV": 0.06, "hole_mass_mₑ": 7.4, "hole_masses_by_direction_mₑ": {"along a": 3.6, "along c": 10, "along b": 31}, "hole_density_of_states_mass_mₑ": 6.0, "effective_density_of_valence_states_at_300_K_per_cm3": 3.6e+20, "valence_top_at": "zone-boundary point k = (0.5, 0.5, 0)", "distance_to_the_next_valence_band_of_its_spin_eV": 0.01, "distance_to_the_valence_top_of_the_other_spin_eV": 0.98}, "structure": {"cell": {"a": 3.784, "b": 5.337, "c": 7.503}, "sites": [["Y", "2q", 0, 0, 0.2513], ["U", "1f", 0.5, 0.5, 0], ["Pu", "1h", 0.5, 0.5, 0.5], ["O", "2m", 0, 0.2678, 0], ["O", "2n", 0, 0.2539, 0.5], ["O", "4v", 0.5, 0.2613, 0.2334]], "relaxed_in": "r²SCAN", "starting_structure": "a calculated one from the Alexandria database"}, "ground_state": {"method": "r²SCAN", "program": "dft", "energy_above_hull_meV_per_atom": 11, "magnetic_order": "ferromagnetic", "kind_of_order_is_decided_in_this_method": false}, "notes_on_the_results": {"notes": ["Spin–orbit coupling, which is left out, takes much of r²SCAN's gap, so the real masses may be far from these, and even several times lighter.", "Electrons, whose edge lies at the zone-boundary point k = (0.5, 0, 0): 1.25 mₑ along a, 23.9 along b and over 140 along c, with a harmonic mean of 3.53. Their density-of-states mass, that of one band with both spins which would hold as many carriers as all their valleys do, is 5.50 mₑ. At the edge's own wavevector, the next band of its spin lies 0.40 eV higher. Among the states within 0.1 eV of the edge, that vertical distance falls to zero. The other spin's edge lies about 0.06 eV higher.", "HSE06 puts the valence top at zone-boundary point k = (0, 0.5, 0), so the holes' masses may differ from these.", "The gap of these bands, 0.71 eV, is well under HSE06's, 2.39, so their edges may be other states than the real ones, or have other shapes.", "The remaining notes are on the crystal's structure and ground state.", "The crystal's relaxation began in space group P2/m with 12 atoms in the primitive cell, and ended within 0.03 Å of the higher symmetry of space group Pmmm.", "The ground state's moments on plutonium are the spins alone, without the orbital moments that spin–orbit coupling brings. The real moments on plutonium, and their order, may be quite different, or they may vanish.", "The magnetic order is undecided, since the lowest states are too close to rank with confidence."], "on_the_method": {"known_error": "We have no test on magnets or on bands as narrow as its electrons' and holes', whose masses depend strongly on the functional, and whose real carriers often hop as small polarons."}}, "run_times": {"this_property": ["r²SCAN single point with band energies, 5 runs (12 atoms, 240 k-points, spin-polarised): from 36 s (bands at 69 k-points) to 59 s (bands at 320 k-points) on 16 vCPUs (Intel Xeon), summing to 3.9 min.", "BoltzTraP2, band interpolation and Boltzmann transport (12 atoms, 8 bands, 559 irreducible k-points): 8 s on 4 vCPUs (Intel Xeon).", "Together these used 63 vCPU-minutes."]}}